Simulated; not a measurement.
{"material": "amorphous HfSiO₄", "defect": "Zr in place of Si", "method": "These results are calculated by density functional theory, in the hybrid HSE06 unless a key names another functional. The film is modelled by 6 periodic cells, with no surface, which were chosen from 8 for a low energy, a wide gap and few dangling bonds. First the learned potential PET-MAD-S 1.6 quenched them from the melt at about 70 K/ps, with springs to keep hot anions from pairing. r²SCAN then aged each by keeping whichever of over 100 local disturbances lowered it, and r²SCAN+rVV10 relaxed it to zero stress. Plain r²SCAN then relaxed its atoms once more. Each site is a random Si atom of a cell. The film only relaxes about the defect, and isn't melted or annealed with it, so an impurity that was there during growth may be bonded otherwise. Our plane-wave PAW DFT code relaxed each charge at fixed volume and spin, first in r²SCAN (500 eV) from distorted starts and from the neighbouring charges' structures, and then in HSE06 (450 eV) from the best of those, at Γ. Spin–orbit coupling and zero-point motion are left out. Charged cells have Kumagai and Oba's correction, and vertical levels that of Gake et al., both in our own code, with the film's dielectric constants from perturbation theory in r²SCAN, at Γ in one to three of its cells.", "known_error": "In our tests, mostly on vacancies, H and main-group guests in oxides and nitrides, a site's thermodynamic level in HSE06 moved by 0.05 eV in VASP at the same structures (root mean square), by 0.2 in a cell four times as large, and by 0.2 with 60% more starts, which moved a mean of six sites by 0.1. Most hardly moved, and a few by 1 eV or more. Those starts moved HSE06's vertical levels by 0.4 eV, and formation energies in both HSE06 and r²SCAN by 0.2, apart from two sites in Si₃N₄. Where we compared them, HSE06's gaps of such cells lay from about 1.5 eV under measured ones (SiO₂ and AlN) to about 1 over (Nb₂O₅), so whether a level near an edge is in a real film's gap isn't settled.", "check_against_measurements": "In HSE06, eleven vertical levels in amorphous oxides were 0.9 eV from measured absorption, photoemission and detrapping energies (root mean square), which misses our bar of 0.6, though an absorption also has the attraction that these leave out. The error in a change was 1.2 eV, against 2.1 for predicting none. HSE06's thermodynamic levels in two silicate glasses failed against redox potentials in melts: under 80% of pairs were in order, and changes were worse than predicting none. A melt compensates each charge and these cells don't, and the errors follow the defect's charge, by about 1 eV for each unit.", "definitions": "A level is the Fermi level at which two relaxed charges are equal in energy, whatever barrier lies between them. A vertical level keeps the atoms of its first charge, and has no attraction between electron and hole. Each method's edges are its own highest filled and lowest empty levels of the same cell with nothing added. They can be tail states, and they and the film's own traps can lie on the miscoordinated atoms that a fast quench leaves. U is the level at which a charge gains an electron less that at which it loses one. It is given only at sites where every carrier is on or beside the defect, and the spin on the Zr changes in both steps with no bond between anions made or broken, so its mean needn't be the difference of the mean levels. A carrier counts as spread if under about half of it lies in a sphere of 15 atoms' volume. So small a cell can't hold a shallow, hydrogen-like state. A state with no unpaired electron is spin-restricted. Each method has its own state of each charge, which is the lowest that it found, except that one with a spread carrier has to be 0.7 eV lower to count, and one with a carrier trapped elsewhere 0.5 eV. Charges that weren't tried can be lower, as the film itself can trap further carriers. A bond is any contact within 0.45 Å of the covalent radii's sum that no third atom bridges at over 80°. Formation energies have the Fermi level at the method's own valence edge, and exchange atoms with ω-Zr and Si. They leave out what the glass itself gained, where undoing the defect shows a gain. If the Zr held all the change, its formal valence would be the charge plus 4. An atom's spin or share is that in its Voronoi cell.", "charges_tried": ["+1", "0", "−1"], "site": "2 of 6", "place_angstrom": [7.47, 3.69, 5.36], "bonds_of_the_Si_that_was_there_in_r2scan": "O at 1.60, O at 1.61, O at 1.65, O at 1.66 Å", "the_host_cells_atoms_by_number_of_bonds_in_r2scan": {"Hf": {"5": 3, "6": 8, "7": 5, "8": 2}, "O": {"2": 35, "3": 32, "4": 5}, "Si": {"4": 18}}, "structure_before_relaxing_made_from_the_r2scan_host": {"lattice_angstrom": [[11.216, -0.168, -0.146], [-0.168, 11.274, -0.493], [-0.139, -0.49, 11.715]], "positions_angstrom": {"Hf1": [1.93, 1.25, 8.39], "Hf2": [2.91, 9.06, 1.54], "Hf3": [10.09, 8.39, 4.92], "Hf4": [0.16, 4.84, 1.02], "Hf5": [9.53, 5.81, 10.0], "Hf6": [2.87, 10.13, 9.76], "Hf7": [6.29, 4.38, 2.33], "Hf8": [3.73, 6.86, 9.02], "Hf9": [10.75, 9.46, 1.72], "Hf10": [5.75, 0.67, 1.84], "Hf11": [1.45, 8.65, 7.02], "Hf12": [9.83, 2.53, 3.53], "Hf13": [9.43, 9.12, 8.58], "Hf14": [6.83, 5.53, 8.17], "Hf15": [1.08, 7.36, 10.75], "Hf16": [6.08, 7.21, 0.32], "Hf17": [0.97, 0.13, 5.03], "Hf18": [6.47, 8.53, 9.3], "O19": [9.74, 5.62, 2.14], "O20": [7.27, 0.01, 6.18], "O21": [1.06, 9.47, 5.3], "O22": [1.35, 10.7, 2.19], "O23": [5.61, 6.73, 10.04], "O24": [9.31, 8.12, 2.23], "O25": [11.22, 6.27, -0.28], "O26": [7.49, 9.39, 7.6], "O27": [4.58, 8.04, 1.12], "O28": [2.6, 1.83, 1.89], "O29": [9.45, 2.21, 8.17], "O30": [4.78, 4.81, 3.42], "O31": [7.71, 4.03, 3.76], "O32": [6.89, 4.81, 6.34], "O33": [3.09, 2.79, 7.92], "O34": [0.94, 1.02, 6.74], "O35": [7.64, 3.45, 0.33], "O36": [2.51, 5.75, 4.5], "O37": [10.19, -0.3, 8.95], "O38": [7.93, 9.89, 9.94], "O39": [8.47, 1.25, 4.09], "O40": [7.17, 4.47, 9.86], "O41": [9.7, 3.88, 11.03], "O42": [3.83, 0.64, 9.33], "O43": [7.16, 6.43, 2.04], "O44": [5.62, 9.14, 5.75], "O45": [0.48, 1.97, 9.48], "O46": [6.55, 2.37, 5.43], "O47": [9.89, 2.95, 1.48], "O48": [4.76, 4.96, 8.35], "O49": [11.25, 4.01, 7.08], "O50": [0.69, 6.78, 6.68], "O51": [2.0, 0.77, -0.49], "O52": [8.05, 7.11, 8.97], "O53": [5.71, 2.35, 10.27], "O54": [11.26, 1.35, 3.76], "O55": [1.95, -0.84, 8.53], "O56": [7.51, 0.28, 1.08], "O57": [3.42, 7.96, 6.87], "O58": [9.55, 10.2, 0.39], "O59": [0.28, 7.05, 3.86], "O60": [8.51, 6.8, -0.02], "O61": [8.97, 4.82, 8.13], "O62": [2.76, 0.8, 4.42], "O63": [4.92, 6.66, 5.15], "O64": [4.0, 4.26, 5.93], "O65": [10.4, 7.92, 9.88], "O66": [4.52, 8.95, 9.31], "O67": [2.79, 6.28, 10.58], "O68": [2.41, 8.95, 11.32], "O69": [0.91, 8.43, 1.08], "O70": [9.02, 3.35, 5.86], "O71": [3.8, 10.9, 1.83], "O72": [0.2, 5.91, 9.16], "O73": [5.77, 7.29, 7.58], "O74": [6.1, 0.27, 3.76], "O75": [1.98, 8.13, 9.0], "O76": [10.45, 9.96, 3.64], "O77": [1.57, 5.7, 2.08], "O78": [9.32, 1.36, 10.7], "O79": [4.89, 0.57, -0.14], "O80": [2.42, 5.34, 7.86], "O81": [9.3, 6.49, 4.73], "O82": [10.82, 4.25, 3.93], "O83": [3.54, 2.85, -0.38], "O84": [6.97, 9.04, -0.13], "O85": [8.25, 8.99, 5.14], "O86": [5.72, 2.57, 1.97], "O87": [-0.79, 8.85, 7.06], "O88": [5.74, 5.06, 0.31], "O89": [2.63, 7.98, 3.17], "O90": [1.11, 3.29, 0.37], "Si91": [7.08, 0.92, 4.85], "Si92": [2.23, 2.15, 0.32], "Si93": [10.29, 5.73, 3.76], "Si94": [9.19, 3.06, 0.0], "Si95": [4.91, 7.8, 6.26], "Si96": [8.21, -0.95, 0.35], "Si97": [8.7, 6.79, 1.59], "Si98": [3.6, 4.21, 7.48], "Si99": [6.42, 3.61, 10.97], "Si100": [4.05, 5.35, 4.75], "Si101": [7.13, 9.71, 6.02], "Si102": [10.17, 1.27, 9.29], "Si103": [1.81, 6.64, 3.36], "Si104": [4.61, 1.87, -1.09], "Si105": [2.7, 0.56, 2.85], "Si106": [0.77, 5.55, 7.69], "Si107": [9.69, 3.58, 7.34], "Zr108": [7.47, 3.69, 5.36]}}, "gap_in_hse06_ev": 6.01, "gap_in_r2scan_ev": 4.84, "levels": [{"charges": "+1/0", "above_valence_edge_in_hse06_ev": 0.31, "below_conduction_edge_in_hse06_ev": 5.7, "above_valence_edge_in_r2scan_ev": -0.42, "notes_on_hse06": ["Here the spin changes on the atoms beside the Zr, and hardly on the Zr itself."]}, {"charges": "0/−1", "above_valence_edge_in_hse06_ev": 5.47, "below_conduction_edge_in_hse06_ev": 0.54, "above_valence_edge_in_r2scan_ev": 4.58}], "vertical_levels": [{"from_charge": "+1", "to_charge": "0", "above_valence_edge_in_hse06_ev": 2.29, "below_conduction_edge_in_hse06_ev": 3.72}, {"from_charge": "−1", "to_charge": "0", "above_valence_edge_in_hse06_ev": 4.11, "below_conduction_edge_in_hse06_ev": 1.9}], "states_in_hse06": [{"charge": "+1", "unpaired_electrons": 1, "carriers": "on or beside the defect", "lowest_of_the_charges_tried_at_fermi_levels": "below 0.31 eV", "formation_energy_in_r2scan_ev": -0.61, "correction_included_in_hse06_ev": 0.36, "bonds_of_the_added_Zr": "O at 1.95, O at 1.96, O at 2.08, O at 2.10, O at 2.22, O at 2.25 Å", "atoms_with_most_spin": [{"atom": "O32", "spin": 0.71, "from_the_added_atom_angstrom": 2.1, "bonds": "Hf at 2.04, Zr at 2.08 Å"}, {"atom": "O70", "spin": 0.27, "from_the_added_atom_angstrom": 2.0, "bonds": "Si at 1.61, Zr at 1.96 Å"}], "other_minima": [{"uncorrected_energy_over_this_in_hse06_ev": -0.48, "unpaired_electrons": 1, "carriers": "some trapped elsewhere in the film"}, {"uncorrected_energy_over_this_in_hse06_ev": -0.26, "unpaired_electrons": 1, "carriers": "some trapped elsewhere in the film"}, {"uncorrected_energy_over_this_in_hse06_ev": 0.42, "unpaired_electrons": 1}], "unpaired_electrons_tried_in_either_method": [1], "starts": {"HSE06": 5, "r²SCAN": 10}, "largest_force_ev_per_angstrom": 0.031, "relaxed_positions_of_atoms_that_moved_over_0.15_angstrom": {"Hf3": [10.09, 7.79, 5.08], "Hf4": [0.17, 4.77, 0.79], "Hf7": [6.44, 4.22, 2.13], "Hf9": [10.77, 9.48, 2.0], "Hf10": [5.79, 0.54, 1.73], "Hf11": [1.52, 8.78, 7.02], "Hf12": [9.75, 2.08, 3.09], "Hf14": [6.79, 5.59, 8.33], "Hf17": [1.02, -0.01, 5.12], "O19": [9.87, 5.42, 2.05], "O20": [7.7, -0.53, 5.88], "O21": [1.88, 9.79, 5.45], "O22": [1.5, 10.53, 2.43], "O24": [9.45, 7.92, 2.47], "O28": [2.36, 1.74, 1.88], "O29": [9.4, 2.31, 8.04], "O30": [5.55, 4.43, 3.95], "O31": [7.97, 3.6, 3.14], "O32": [6.73, 4.49, 6.6], "O33": [2.98, 2.87, 8.06], "O36": [2.99, 5.28, 3.96], "O37": [10.1, -0.24, 8.78], "O38": [8.07, 9.84, 9.99], "O39": [8.31, 1.44, 4.33], "O43": [7.25, 6.29, 2.04], "O46": [6.11, 1.56, 5.4], "O47": [9.91, 2.77, 1.18], "O49": [11.11, 4.17, 6.98], "O50": [0.59, 6.89, 6.51], "O54": [10.81, 0.47, 3.38], "O56": [7.63, 0.41, 0.97], "O58": [9.47, 10.05, 0.64], "O59": [0.51, 6.36, 3.92], "O61": [8.9, 4.96, 8.2], "O62": [2.58, 1.05, 4.41], "O70": [8.74, 3.62, 5.97], "O72": [0.14, 6.07, 9.04], "O74": [6.49, -0.26, 3.45], "O76": [10.81, 9.36, 4.05], "O77": [1.65, 5.5, 1.8], "O78": [9.11, 1.41, 10.45], "O80": [2.33, 5.42, 7.76], "O81": [9.42, 5.91, 4.65], "O82": [10.79, 3.64, 3.71], "O85": [8.22, 8.22, 5.43], "O86": [5.64, 2.42, 2.03], "O87": [-0.66, 8.92, 7.01], "O89": [2.6, 7.72, 3.09], "O90": [1.1, 3.22, 0.16], "Si91": [7.08, 0.43, 4.75], "Si93": [10.42, 5.2, 3.66], "Si94": [9.1, 3.06, -0.19], "Si97": [8.82, 6.69, 1.67], "Si100": [4.33, 5.14, 4.79], "Si101": [7.23, 9.32, 6.03], "Si102": [10.07, 1.32, 9.13], "Si103": [1.98, 6.26, 3.17], "Si106": [0.69, 5.68, 7.59], "Si107": [9.58, 3.74, 7.34], "Zr108": [7.08, 3.21, 5.0]}}, {"charge": "0", "unpaired_electrons": 0, "lowest_of_the_charges_tried_at_fermi_levels": "above 0.31 eV and below 5.47 eV", "formation_energy_in_r2scan_ev": -1.03, "bonds_of_the_added_Zr": "O at 1.93, O at 1.96, O at 2.04, O at 2.10, O at 2.35, O at 2.40 Å", "unpaired_electrons_tried_in_either_method": [0], "starts": {"HSE06": 2, "r²SCAN": 8}, "largest_force_ev_per_angstrom": 0.043, "relaxed_positions_of_atoms_that_moved_over_0.15_angstrom": {"Hf3": [10.13, 7.97, 5.08], "Hf7": [6.39, 4.27, 2.17], "Hf9": [10.73, 9.4, 1.91], "Hf11": [1.55, 8.77, 7.02], "Hf12": [9.74, 2.39, 3.39], "O20": [7.61, -0.38, 5.91], "O21": [1.67, 9.68, 5.35], "O24": [9.32, 8.01, 2.35], "O28": [2.35, 1.76, 1.79], "O29": [9.36, 2.28, 8.05], "O30": [5.4, 4.46, 3.91], "O31": [7.93, 3.83, 3.24], "O32": [6.69, 4.63, 6.52], "O33": [2.97, 2.88, 8.13], "O36": [2.84, 5.43, 4.09], "O39": [8.13, 1.46, 4.1], "O45": [0.34, 2.08, 9.44], "O46": [6.1, 1.73, 5.49], "O47": [9.91, 2.82, 1.34], "O48": [4.66, 5.03, 8.45], "O49": [11.19, 4.13, 7.0], "O50": [0.61, 6.89, 6.54], "O51": [1.97, 0.88, -0.72], "O54": [10.9, 0.93, 3.74], "O58": [9.49, 10.17, 0.61], "O59": [0.44, 6.73, 3.86], "O62": [2.59, 1.03, 4.36], "O64": [3.9, 4.21, 6.06], "O72": [0.1, 6.08, 9.05], "O74": [6.23, -0.21, 3.57], "O76": [10.64, 9.55, 3.94], "O77": [1.63, 5.66, 1.86], "O78": [9.14, 1.41, 10.55], "O81": [9.42, 6.1, 4.69], "O82": [10.96, 3.98, 3.65], "O85": [8.26, 8.4, 5.36], "O87": [-0.65, 8.96, 7.04], "O90": [1.12, 3.33, 0.18], "Si91": [6.96, 0.55, 4.77], "Si93": [10.42, 5.47, 3.64], "Si98": [3.48, 4.27, 7.61], "Si100": [4.24, 5.18, 4.82], "Si101": [7.22, 9.43, 6.02], "Si102": [10.06, 1.35, 9.18], "Si103": [1.95, 6.45, 3.21], "Si106": [0.69, 5.67, 7.61], "Si107": [9.63, 3.65, 7.21], "Zr108": [7.1, 3.38, 5.12]}}, {"charge": "−1", "unpaired_electrons": 1, "carriers": "on or beside the defect", "lowest_of_the_charges_tried_at_fermi_levels": "above 5.47 eV", "formation_energy_in_r2scan_ev": 3.56, "correction_included_in_hse06_ev": 0.0, "bonds_of_the_added_Zr": "O at 1.98, O at 2.01, O at 2.15, O at 2.20, O at 2.35, O at 2.43 Å", "atoms_with_most_spin": [{"atom": "Zr108", "spin": 0.48}, {"atom": "Hf7", "spin": 0.19, "from_the_added_atom_angstrom": 2.9, "bonds": "O at 1.94, O at 1.98, O at 2.03, O at 2.28, O at 2.29, O at 2.35 Å"}], "other_minima": [{"uncorrected_energy_over_this_in_hse06_ev": -0.21, "unpaired_electrons": 1, "carriers": "some trapped elsewhere in the film"}], "unpaired_electrons_tried_in_either_method": [1], "starts": {"HSE06": 3, "r²SCAN": 8}, "largest_force_ev_per_angstrom": 0.054, "relaxed_positions_of_atoms_that_moved_over_0.15_angstrom": {"Hf1": [1.87, 1.29, 8.57], "Hf3": [10.19, 7.99, 5.1], "Hf5": [9.4, 5.63, 9.97], "Hf7": [6.46, 4.2, 2.25], "Hf9": [10.73, 9.4, 1.91], "Hf11": [1.58, 8.78, 7.03], "Hf13": [9.55, 9.29, 8.55], "Hf15": [0.99, 7.5, 10.74], "O20": [7.66, -0.41, 5.85], "O21": [1.66, 9.66, 5.35], "O25": [11.15, 6.29, -0.42], "O28": [2.34, 1.75, 1.75], "O29": [9.34, 2.29, 8.02], "O30": [5.3, 4.51, 3.89], "O31": [8.1, 3.91, 3.24], "O32": [6.65, 4.64, 6.48], "O33": [2.95, 2.9, 8.15], "O36": [2.77, 5.51, 4.13], "O37": [10.19, -0.14, 8.81], "O38": [8.07, 9.82, 9.98], "O39": [8.09, 1.42, 3.97], "O45": [0.33, 2.17, 9.43], "O46": [6.08, 1.63, 5.44], "O47": [9.96, 2.82, 1.39], "O48": [4.63, 5.04, 8.45], "O49": [11.17, 4.15, 7.0], "O50": [0.62, 6.91, 6.53], "O51": [1.99, 0.96, -0.8], "O54": [10.9, 1.0, 3.88], "O56": [7.5, 0.34, 0.91], "O58": [9.5, 10.21, 0.62], "O59": [0.41, 6.84, 3.83], "O61": [8.88, 4.82, 8.0], "O62": [2.59, 1.04, 4.34], "O64": [3.82, 4.27, 6.07], "O65": [10.61, 8.39, 9.9], "O68": [2.33, 9.1, 11.35], "O70": [9.11, 3.26, 5.63], "O72": [-0.03, 6.17, 9.03], "O74": [6.24, -0.32, 3.53], "O76": [10.64, 9.57, 3.93], "O77": [1.63, 5.73, 1.85], "O78": [9.17, 1.39, 10.57], "O80": [2.27, 5.46, 7.91], "O81": [9.46, 6.12, 4.71], "O82": [11.05, 4.06, 3.6], "O85": [8.3, 8.38, 5.39], "O86": [5.65, 2.41, 2.0], "O87": [-0.6, 9.0, 7.04], "O90": [1.17, 3.4, 0.17], "Si91": [6.96, 0.49, 4.7], "Si93": [10.43, 5.51, 3.63], "Si98": [3.43, 4.29, 7.62], "Si100": [4.19, 5.22, 4.82], "Si101": [7.26, 9.42, 6.02], "Si102": [10.07, 1.41, 9.18], "Si103": [1.93, 6.52, 3.21], "Si106": [0.64, 5.71, 7.62], "Si107": [9.62, 3.62, 7.13], "Zr108": [7.01, 3.33, 5.0]}}]}